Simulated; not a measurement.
{"formula": "Ag2Cr2TiSe6", "space_group": "P-31m", "property": "band gap and magnetic moments under pressure", "method": {"name": "r²SCAN, from cells of slightly less and more volume with the shape and atoms relaxed, at 0 K", "program": "dft", "known_error": "In our tests of r²SCAN on nine mostly stiff crystals without moments, the gap's dE/d ln V was on average 1.0 eV from the measured one and its dE/dP 7 meV per GPa, though a soft crystal's error per GPa can be many times that, and those tests say nothing of a magnet's slopes."}, "notes": ["The remaining notes are on the crystal's structure and ground state.", "r²SCAN can choose the wrong magnetic order, or give one to a crystal that really has none."], "caution": "Some of these results are doubtful; see the notes after them.", "values": {"gap_slope_with_pressure_meV_per_GPa": -29.8, "gap_slope_with_log_volume_eV": 1.9, "least_direct_gap_slope_with_log_volume_eV": null, "log_moment_slope_with_log_volume": 0.33, "hydrostatic_bulk_modulus_GPa": 63.8}, "structure": {"cell": {"a": 6.365, "c": 6.62}, "sites": [["Ag", "2c", "1/3", "2/3", 0], ["Cr", "2d", "1/3", "2/3", 0.5], ["Ti", "1b", 0, 0, 0.5], ["Se", "6k", 0.3323, 0, 0.2826]], "relaxed_in": "r²SCAN", "starting_structure": "a calculated one from the Alexandria database"}, "ground_state": {"method": "r²SCAN", "program": "dft", "energy_above_hull_meV_per_atom": 15, "band_gap_eV": 0.5, "magnetic_order": "antiferromagnetic"}, "notes_on_the_results": {"notes": ["With 2% less and more volume (steps of 0.02 in ln V), and the shape and atoms relaxed, in the same magnetic order, the pressure changes by +1.35 and −1.21 GPa, which is a bulk modulus of 63.8 GPa. Each 1% of volume changes a by 0.26% and c by 0.47%.", "The r²SCAN gap changes by −39 meV when squeezed and by +37 meV when stretched, so dE/d ln V is 1.90 eV and dE/dP is −29.8 meV per GPa.", "The least direct gap changes by −20 meV when squeezed and by +9 meV when stretched. Those make no single slope. The squeezed side alone gives a dE/d ln V of 1.00 eV and the stretched side 0.46, and neither counts as a result.", "The integral of the spin density's size, which is 0.66 μB per atom, changes by −0.66% when squeezed and by +0.66% when stretched, so d ln m/d ln V is 0.33.", "The remaining notes are on the crystal's structure and ground state.", "The crystal's relaxation moved far from the starting structure.", "The crystal's relaxation began in space group C2/m with 11 atoms in the primitive cell, and ended within 0.03 Å of the higher symmetry of space group P-31m.", "Without a U, the gap in r²SCAN of a compound with moments on an open d shell can be several times too narrow."]}, "run_times": {"this_property": ["r²SCAN relaxation in a fixed cell, 9 runs (22 atoms, 108 k-points, spin-polarised): from 54 s (1 step) to 2.0 min (4 steps) on 16 vCPUs (AMD EPYC), summing to 13 min.", "r²SCAN single point with band energies, 3 runs (22 atoms, 108 k-points, bands at 34 k-points, spin-polarised): 45 to 59 s each on 16 vCPUs (AMD EPYC), summing to 2.6 min.", "Together these used 4.2 vCPU-hours."]}}